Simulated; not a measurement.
{"property": "formation energy and charge levels of a defect in a 2D semiconductor or insulator", "host": "monolayer MoSSe (Janus 2H)", "formula": "MoSSe", "defect": "Fe on a site of Mo", "symbol": "Fe_Mo", "series": ["Atoms on a site of Mo, in monolayer MoSSe, with what is put in changing", "Monolayers with Fe on the site of a cation, with the host changing"], "method": "Plane-wave PAW DFT in our DFT code, on a free-standing monolayer that repeats only in its plane, with no symmetry and no vibrations. r²SCAN+rVV10 made 82 rough relaxations in a cell of 48 sites at one k-point, from different sites, remade bonds, random moves and net spins, and from the lowest neutral shapes among 120 relaxations in a learned potential. The search had no starts from the learned potential PET-MAD. In 3,051 other cases its starts gave a neutral form over 0.1 eV (4% of a typical gap) below the other first starts' in 1.0%, and such a form of another defect in 2.4%. That test covered only neutral states. r²SCAN+rVV10 relaxed the lowest few at each charge in the main cell of 108 sites at Γ, and HSE06, which has no dispersion here, relaxed the lowest few of those, and each charge's shape at the next. r²SCAN+rVV10 also tried HSE06's lowest. rev-vdW-DF2 relaxed only r²SCAN+rVV10's lowest, or failing that HSE06's. Each of these three functionals has its own lattice, which is held. Forces were brought under 0.025 eV/Å. The charges from −2 to +2 were tried. The screened hybrid is a single point on HSE06's structure. It is r²SCAN with a share of exact exchange that follows the sheet's calculated screening, from 6% at short range to 100% at long range. Spin–orbit coupling is only in the values that name it, which are single points with any moment along the normal. Each listed charge's lowest state in the main cell was tested by our DFT code's search for lower electronic states. A charged cell is corrected to a lone defect by our own form of the dielectric-slab correction (after Komsa and others, Phys. Rev. X 4, 031044), with r²SCAN+rVV10's static polarisabilities and the far atoms' potentials.", "lab_check_and_known_error": "This kind missed its lab check for levels, sites and ionisation energies, and passed it for the type of doping. The levels were measured by tunnelling in Mo and W dichalcogenides on substrates, while these sheets are free, and are themselves uncertain by 0.1 to 0.35 eV. With spin–orbit shifts added, HSE06's one-electron levels missed 21 measured depths by 0.30 eV on average (14% of the gap, against a mark of 10%), mostly by being shallower, and ordered 87% of clearly different pairs rightly. Its charge transition levels missed 12 by 0.29 eV (15%), the screened hybrid's by 0.27 (14%), and both ordered only 55% rightly. HSE06 had the measured type of doping in 24 of 26 cases, and the site, shape or spin in 10 of 14, some of them measured on thicker crystals, and two hosts' ionisation energies missed by 3% on average. Before doubtful measurements were set aside those were 25 of 29, 10 of 15 and, for three hosts, 6%. No formation energy was checked against a measurement. In r²SCAN+rVV10, and mostly in Mo and W dichalcogenides, a cell about twice as large moved formation energies and levels by 0.02 eV on average (under 1% of the mean energy or gap), though a shallow carrier's can move by 0.2. In that functional VASP repeated 49 formation energies to 0.02 eV on average (0.7% of their mean size), and 99 levels to under 0.01 eV (0.3% of the gap). In 59 cases from across this kind, a search with three times the starts found an HSE06 state that was over 0.1 eV lower (4% of a typical gap) at 10 of 195 charges, by up to 0.85 eV, though at none in a Mo or W dichalcogenide.", "definitions": "A defect counts as named while its guests stay near their sites and no other atom leaves its own by most of a bond. Other defects of the same atoms, such as swaps, weren't searched in full. Charge transition levels are thermodynamic, between the lowest shapes and spins found at each charge, and include the weakly screened energy of charging a sheet in vacuum. Of the band gaps, only the screened hybrid's and G₀W₀'s have that energy too, so a level just beyond another method's edge (a negative depth) can be inside a free sheet's gap. The screened hybrid's depths can be a few tenths of an eV too large, as its gap is mostly wider than G₀W₀'s and lacks spin–orbit coupling. A substrate or a dielectric would narrow the gap, and make donors and acceptors shallower. A carrier spreads over the cell if its mean weight on the outer half of the atoms is over 60% of that on all. A charge that is only such a carrier isn't counted, and a method that doesn't hold a charge has no value for its levels. A defect that is positive at mid-gap acts as a donor, and one that is negative as an acceptor, while a neutral one may still be a deep trap. There two charges are given where a level lies within 0.1 eV, and a neutral defect's spread carrier counts as given up. The screening length is 2π times the in-plane polarisability. One-electron levels are Kohn–Sham eigenvalues above that method's valence band, aligned by the far atoms with no charge correction. They're among the ten bands on either side of the last filled one, less those that spread over the cell. Without spin or spin–orbit coupling each holds two electrons. HSE06's solid reservoirs have r²SCAN+rVV10's cells, which are scaled to its own minimum unless they hold layers, chains or molecules. In a limit that is rich in one of the host's elements, the monolayer sets the other's, and no further compound is considered. A method in which the monolayer is unstable against its elements has no such limits. Heights count from the bent sheet, and nearest atoms are in Å from the defect's middle, with z along the normal. Moments are Hirshfeld's. A small v is a vacancy.", "notes": ["The functionals differ over magnetic metals, and HSE06 suits them least, so formation energies from metallic Fe are less sure, though the levels don't rest on that. In HSE06, r²SCAN+rVV10 and rev-vdW-DF2 that metal has 2.9, 2.6 and 2.1 μB, and a cohesion of 3.3, 4.9 and 5.0 eV an atom.", "Fe_Mo(+2) has opposed moments in HSE06, which favours them, so it may be a broken-symmetry stand-in for the true spin state. Its largest moment is 2.5 μB there, and 0.0 in r²SCAN+rVV10, where a search found a state only 5 meV lower, probably with moments.", "Fe_Mo(+1) has opposed moments in HSE06, which favours them, so it may be a broken-symmetry stand-in for the true spin state. Its largest moment is 3.0 μB there, and 1.3 in r²SCAN+rVV10.", "Fe_Mo(0) has opposed moments in HSE06, which favours them, so it may be a broken-symmetry stand-in for the true spin state. Its largest moment is 3.5 μB there, and 1.6 in r²SCAN+rVV10.", "Fe_Mo(-1) has opposed moments in HSE06, which favours them, so it may be a broken-symmetry stand-in for the true spin state. Its largest moment is 3.5 μB there, and 2.7 in r²SCAN+rVV10.", "Fe_Mo(-1) ended with other moments in rev-vdW-DF2 than it started with.", "Fe_Mo(-2) has opposed moments in HSE06, which favours them, so it may be a broken-symmetry stand-in for the true spin state. Its largest moment is 3.6 μB there, and 2.8 in r²SCAN+rVV10.", "In the screened hybrid the charge -2 is stable over less than 0.15 eV, which is within the method's error."], "host_values": {"vacuum": "Energies count from the mean of the two faces' vacuum levels. In HSE06 that of the S face, at positive z, lies 0.78 eV above the Se face's.", "lattice_constants_Å": {"HSE06": [3.215], "r²SCAN+rVV10": [3.237], "rev-vdW-DF2": [3.236]}, "bonds_in_HSE06_Å": {"Mo–S": [2.4], "Mo–Se": [2.5]}, "band_gap_eV": {"HSE06": 2.1, "screened hybrid": 2.59, "r²SCAN+rVV10": 1.67, "rev-vdW-DF2": 1.61, "r²SCAN+rVV10 with spin–orbit coupling": 1.6, "G₀W₀ from r²SCAN, on HSE06's structure": 2.33}, "valence_band_from_the_vacuum_eV": {"HSE06": -6.07, "screened hybrid": -6.33, "r²SCAN+rVV10": -5.88, "rev-vdW-DF2": -5.86, "r²SCAN+rVV10 with spin–orbit coupling": -5.82}, "static_screening_length_in_r²SCAN+rVV10_Å": 46.3, "formation_energy_eV_per_formula_unit": {"HSE06": -2.58, "r²SCAN+rVV10": -2.38, "rev-vdW-DF2": -2.23}}, "formation_energy_when_neutral_eV": {"from bcc Fe and bcc Mo": {"HSE06": 3.34, "r²SCAN+rVV10": 3.22, "rev-vdW-DF2": 2.69}}, "charge_with_the_Fermi_level_at_mid_gap": {"HSE06": "0", "screened hybrid": "0", "r²SCAN+rVV10": "0", "rev-vdW-DF2": "0"}, "charges_stable_within_the_gap": {"HSE06": [1, 0, -1], "screened hybrid": [1, 0, -1, -2]}, "charge_transition_levels": [{"transition": "(+2/+1)", "from_the_vacuum_eV": {"HSE06": -6.58, "screened hybrid": -6.39, "r²SCAN+rVV10": -6.38, "rev-vdW-DF2": -6.29, "r²SCAN+rVV10 with spin–orbit coupling": -6.38}, "above_the_valence_band_eV": {"HSE06": -0.52, "screened hybrid": -0.05, "r²SCAN+rVV10": -0.5, "rev-vdW-DF2": -0.42, "r²SCAN+rVV10 with spin–orbit coupling": -0.56}, "below_the_conduction_band_eV": {"HSE06": 2.62, "screened hybrid": 2.65, "r²SCAN+rVV10": 2.17, "rev-vdW-DF2": 2.04, "r²SCAN+rVV10 with spin–orbit coupling": 2.16}}, {"transition": "(+1/0)", "from_the_vacuum_eV": {"HSE06": -5.84, "screened hybrid": -5.64, "r²SCAN+rVV10": -5.53, "rev-vdW-DF2": -5.43, "r²SCAN+rVV10 with spin–orbit coupling": -5.52}, "above_the_valence_band_eV": {"HSE06": 0.23, "screened hybrid": 0.7, "r²SCAN+rVV10": 0.35, "rev-vdW-DF2": 0.43, "r²SCAN+rVV10 with spin–orbit coupling": 0.29}, "below_the_conduction_band_eV": {"HSE06": 1.87, "screened hybrid": 1.89, "r²SCAN+rVV10": 1.31, "rev-vdW-DF2": 1.18, "r²SCAN+rVV10 with spin–orbit coupling": 1.3}}, {"transition": "(0/-1)", "from_the_vacuum_eV": {"HSE06": -4.69, "screened hybrid": -4.67, "r²SCAN+rVV10": -4.57, "rev-vdW-DF2": -4.52, "r²SCAN+rVV10 with spin–orbit coupling": -4.57}, "above_the_valence_band_eV": {"HSE06": 1.38, "screened hybrid": 1.67, "r²SCAN+rVV10": 1.31, "rev-vdW-DF2": 1.34, "r²SCAN+rVV10 with spin–orbit coupling": 1.25}, "below_the_conduction_band_eV": {"HSE06": 0.73, "screened hybrid": 0.93, "r²SCAN+rVV10": 0.36, "rev-vdW-DF2": 0.27, "r²SCAN+rVV10 with spin–orbit coupling": 0.35}}, {"transition": "(-1/-2)", "from_the_vacuum_eV": {"HSE06": -3.83, "screened hybrid": -3.8, "r²SCAN+rVV10": -3.83, "rev-vdW-DF2": -3.52, "r²SCAN+rVV10 with spin–orbit coupling": -3.83}, "above_the_valence_band_eV": {"HSE06": 2.24, "screened hybrid": 2.53, "r²SCAN+rVV10": 2.05, "rev-vdW-DF2": 2.34, "r²SCAN+rVV10 with spin–orbit coupling": 1.99}, "below_the_conduction_band_eV": {"HSE06": -0.13, "screened hybrid": 0.06, "r²SCAN+rVV10": -0.38, "rev-vdW-DF2": -0.73, "r²SCAN+rVV10 with spin–orbit coupling": -0.39}}], "agreement_of_the_methods": "HSE06, r²SCAN+rVV10 and rev-vdW-DF2 agree on the sign of the formation energy from the elements, and span 0.65 eV, or 19% of the largest. HSE06, screened hybrid, r²SCAN+rVV10 and rev-vdW-DF2 agree on its charge at mid-gap. From the vacuum, the 4 functionals' (+2/+1) levels span 0.29 eV, or 14% of HSE06's gap. From the vacuum, the 4 functionals' (+1/0) levels span 0.41 eV, or 19% of HSE06's gap. From the vacuum, the 4 functionals' (0/-1) levels span 0.17 eV, or 8% of HSE06's gap. From the vacuum, the 4 functionals' (-1/-2) levels span 0.31 eV, or 15% of HSE06's gap.", "states": [{"charge": 2, "method": "HSE06", "net_spin_μB": 0, "structure": "One Fe lies on a site of Mo, with 3 S at 2.33 Å, 3 Se at 2.44 Å and 6 Mo at 3.24 Å.", "largest_moments_μB": ["Fe 2.54", "Mo -0.27", "Mo -0.27", "Mo -0.26", "Mo -0.26", "Mo -0.26", "Mo -0.26"], "Bader_charges_e": ["Fe +0.81"], "one_electron_levels_in_the_gap_eV": {"HSE06": ["0.90 (×2): up, empty, 42% on Se, 32% on S, 18% on Fe, 8% on Mo", "0.99 (×2): up, empty, 59% on Mo, 19% on S, 17% on Se, 5% on Fe", "1.08: up, empty, 65% on Mo, 17% on S, 13% on Se", "1.43: down, empty, 47% on Fe, 36% on Mo, 9% on Se, 8% on S", "1.81: down, empty, 79% on Mo, 11% on Se, 10% on S", "1.86 (×2): down, empty, 52% on Fe, 23% on Mo, 15% on Se, 9% on S"], "r²SCAN+rVV10 with spin–orbit coupling": ["0.53 (×2): empty", "0.69 (×2): empty", "0.72 (×2): empty", "1.26 (×4): empty"]}, "charge_correction_eV": 2.92, "nearest_atoms": ["Fe 0.00 0.00 0.12", "S -1.57 -0.91 1.57", "S 0.00 1.82 1.57", "S 1.58 -0.91 1.57", "Se 1.58 -0.91 -1.51", "Se -1.57 -0.91 -1.51", "Se 0.00 1.82 -1.51", "Mo 1.62 2.81 0.12", "Mo -1.62 -2.81 0.12", "Mo -1.62 2.81 0.12", "Mo -3.24 0.00 0.12", "Mo 1.62 -2.81 0.12", "Mo 3.25 0.00 0.12"]}, {"charge": 1, "method": "HSE06", "net_spin_μB": 1, "structure": "One Fe lies 0.07 Å sideways from a site of Mo, with 3 S at 2.33 (×2) and 2.45 Å, 3 Se at 2.45 (×2) and 2.62 Å and 6 Mo at 3.21 (×2), 3.23 (×2) and 3.31 (×2) Å.", "largest_moments_μB": ["Fe 3.05", "Mo -0.34", "Mo -0.34", "Mo -0.32", "Mo -0.32", "Mo -0.29", "Mo -0.29"], "Bader_charges_e": ["Fe +0.96"], "one_electron_levels_in_the_gap_eV": {"HSE06": ["0.18: up, filled, 48% on Se, 31% on S, 11% on Mo, 10% on Fe", "0.95: up, empty, 41% on Se, 33% on S, 17% on Fe, 9% on Mo", "1.14: up, empty, 60% on Mo, 19% on S, 16% on Se", "1.20: up, empty, 60% on Mo, 19% on Se, 17% on S", "1.34: up, empty, 65% on Mo, 17% on S, 14% on Se", "1.86: down, empty, 77% on Mo, 11% on S, 11% on Se", "1.98: down, empty, 51% on Mo, 33% on Fe, 8% on S, 8% on Se"], "r²SCAN+rVV10 with spin–orbit coupling": ["0.28: filled", "0.71: empty", "0.83: empty", "0.91: empty", "1.06: empty", "1.15: empty", "1.22 (×2): empty"]}, "charge_correction_eV": 0.72, "nearest_atoms": ["Fe 0.00 0.00 0.15", "S 1.56 -0.94 1.60", "S -0.03 1.82 1.60", "Se 1.53 -0.92 -1.52", "S -1.70 -0.98 1.61", "Se -0.03 1.79 -1.53", "Se -1.71 -0.99 -1.58", "Mo 3.21 -0.03 0.12", "Mo 1.58 2.80 0.12", "Mo -1.66 2.77 0.12", "Mo 1.57 -2.83 0.12", "Mo -3.31 -0.06 0.11", "Mo -1.71 -2.84 0.11"], "next_states_found": [{"higher_by_eV": {"HSE06": 0.16}, "net_spin_μB": 1, "structure": "One Fe lies 0.10 Å sideways from a site of Mo, with 3 S at 2.30 and 2.33 (×2) Å, 3 Se at 2.41 and 2.44 (×2) Å and 6 Mo at 3.17 (×2), 3.23 (×2) and 3.35 (×2) Å. Its moments are opposed (a broken-symmetry state), so this isn't a true gap between multiplets."}, {"higher_by_eV": {"HSE06": 0.34}, "net_spin_μB": 3, "structure": "One Fe lies 0.07 Å along the normal and 0.20 Å sideways from a site of Mo, with 3 S at 2.30, 2.33 and 2.47 Å, 3 Se at 2.42, 2.46 and 2.68 Å and 5 Mo at 3.09, 3.12, 3.19, 3.31 and 3.42 Å. Its moments are opposed (a broken-symmetry state), so this isn't a true gap between multiplets."}]}, {"charge": 0, "method": "HSE06", "net_spin_μB": 2, "structure": "One Fe lies 0.07 Å along the normal from a site of Mo, with 3 S at 2.41 Å, 3 Se at 2.56 Å and 6 Mo at 3.26 Å.", "largest_moments_μB": ["Fe 3.49", "Mo -0.35", "Mo -0.35", "Mo -0.35", "Mo -0.35", "Mo -0.35", "Mo -0.35"], "Bader_charges_e": ["Fe +1.10"], "one_electron_levels_in_the_gap_eV": {"HSE06": ["0.30 (×2): up, filled, 47% on Se, 32% on S, 11% on Mo, 10% on Fe", "1.34 (×2): up, empty, 61% on Mo, 18% on S, 17% on Se", "1.56: up, empty, 66% on Mo, 17% on S, 14% on Se", "0.03: down, filled, 54% on Mo, 24% on S, 11% on Fe, 11% on Se", "1.92: down, empty, 77% on Mo, 12% on Se, 11% on S"], "r²SCAN+rVV10 with spin–orbit coupling": ["0.49 (×2): filled", "0.96: empty", "1.19 (×2): empty", "1.30: empty", "1.47: empty", "1.53: empty"]}, "nearest_atoms": ["Fe 0.00 0.00 0.17", "S 0.00 1.92 1.64", "S -1.66 -0.96 1.64", "S 1.66 -0.96 1.64", "Se 0.00 1.88 -1.56", "Se -1.63 -0.94 -1.56", "Se 1.63 -0.94 -1.56", "Mo -1.65 -2.81 0.12", "Mo 1.60 2.83 0.12", "Mo 1.65 -2.81 0.12", "Mo -1.61 2.83 0.12", "Mo 3.26 -0.03 0.12", "Mo -3.26 -0.03 0.12"], "next_states_found": [{"higher_by_eV": {"HSE06": 0.26}, "net_spin_μB": 2, "structure": "One Fe lies on a site of Mo, with 3 S at 2.33 (×2) and 2.45 Å, 3 Se at 2.45 (×2) and 2.60 Å and 6 Mo at 3.21 (×2) and 3.27 (×4) Å. Its moments are opposed (a broken-symmetry state), so this isn't a true gap between multiplets."}, {"higher_by_eV": {"HSE06": 0.3}, "net_spin_μB": 4, "structure": "One Fe lies 0.09 Å along the normal and 0.15 Å sideways from a site of Mo, with 3 S at 2.37 and 2.44 (×2) Å, 3 Se at 2.52 and 2.60 (×2) Å and 6 Mo at 3.15 (×2), 3.25 (×2) and 3.42 (×2) Å. Its moments are opposed (a broken-symmetry state), so this isn't a true gap between multiplets."}]}, {"charge": -1, "method": "HSE06", "net_spin_μB": 3, "structure": "One Fe lies 0.05 Å along the normal and 0.07 Å sideways from a site of Mo, with 3 S at 2.41 Å, 3 Se at 2.56 Å and 6 Mo at 3.22 (×2), 3.24 (×2) and 3.32 (×2) Å.", "largest_moments_μB": ["Fe 3.54", "Mo -0.38", "Mo -0.38", "Mo -0.32", "Mo -0.31", "Se 0.10", "Se 0.10"], "Bader_charges_e": ["Fe +1.12"], "one_electron_levels_in_the_gap_eV": {"HSE06": ["0.40: up, filled, 44% on Se, 34% on S, 11% on Fe, 11% on Mo", "0.50: up, filled, 48% on Se, 32% on S, 10% on Fe, 10% on Mo", "0.73: up, filled, 60% on Mo, 19% on Se, 17% on S", "1.53: up, empty, 59% on Mo, 19% on S, 18% on Se", "1.59: up, empty, 65% on Mo, 17% on S, 14% on Se", "0.13 (×2): down, filled, 61% on Mo, 15% on S, 15% on Se, 9% on Fe", "0.41: down, filled, 55% on Mo, 19% on S, 14% on Fe, 12% on Se"], "r²SCAN+rVV10 with spin–orbit coupling": ["0.02: filled", "0.15: filled", "0.28: filled", "0.65: filled", "0.69: filled", "0.73: filled", "1.07: empty", "1.19: empty"]}, "charge_correction_eV": 0.76, "nearest_atoms": ["Fe 0.00 0.00 0.16", "S 0.07 1.92 1.61", "S 1.70 -0.90 1.61", "S -1.65 -0.95 1.64", "Se 1.68 -0.89 -1.57", "Se 0.07 1.89 -1.57", "Se -1.62 -0.94 -1.58", "Mo -3.22 -0.01 0.12", "Mo -1.62 -2.78 0.12", "Mo 1.72 -2.75 0.11", "Mo -1.52 2.86 0.11", "Mo 3.32 0.07 0.10", "Mo 1.72 2.84 0.10"], "next_states_found": [{"higher_by_eV": {"HSE06": 0.25}, "net_spin_μB": 3, "structure": "One Fe lies 0.05 Å along the normal and 0.05 Å sideways from a site of Mo, with 3 S at 2.31, 2.38 and 2.40 Å, 3 Se at 2.41, 2.50 and 2.57 Å and 6 Mo at 3.19, 3.21, 3.28 (×3) and 3.31 Å. Its moments are opposed (a broken-symmetry state), so this isn't a true gap between multiplets."}, {"higher_by_eV": {"HSE06": 0.59}, "net_spin_μB": 5, "structure": "One Fe lies 0.07 Å along the normal and 0.17 Å sideways from a site of Mo, with 3 S at 2.27, 2.36 and 2.47 Å, 3 Se at 2.40, 2.45 and 2.68 Å and 5 Mo at 3.11, 3.15, 3.22, 3.34 and 3.41 Å."}]}, {"charge": -2, "method": "HSE06", "net_spin_μB": 4, "structure": "One Fe lies 0.05 Å along the normal from a site of Mo, with 3 S at 2.39 and 2.42 (×2) Å, 3 Se at 2.56 Å and 6 Mo at 3.22 (×2) and 3.29 (×4) Å.", "largest_moments_μB": ["Fe 3.61", "Mo -0.34", "Mo -0.34", "Mo 0.15", "Se 0.15", "Mo 0.15", "S 0.12"], "Bader_charges_e": ["Fe +1.15"], "one_electron_levels_in_the_gap_eV": {"HSE06": ["0.56: up, filled, 43% on Se, 35% on S, 11% on Fe, 11% on Mo", "0.66: up, filled, 47% on Se, 33% on S, 11% on Fe, 10% on Mo", "0.88: up, filled, 57% on Mo, 22% on Se, 17% on S", "0.92: up, filled, 61% on Mo, 17% on S, 17% on Se", "1.70: up, empty, 62% on Mo, 18% on S, 16% on Se", "0.31: down, filled, 54% on Mo, 18% on Se, 16% on S, 12% on Fe", "0.44: down, filled, 59% on Mo, 15% on Se, 14% on S, 12% on Fe", "0.65: down, filled, 52% on Mo, 20% on S, 17% on Fe, 12% on Se"], "r²SCAN+rVV10 with spin–orbit coupling": ["0.23: filled", "0.39: filled", "0.49: filled", "0.82: filled", "0.87 (×2): filled", "0.93: filled", "1.34: empty"]}, "charge_correction_eV": 3.01, "nearest_atoms": ["Fe 0.00 0.00 0.15", "S 1.65 -0.95 1.60", "S 0.06 1.92 1.62", "S -1.63 -1.01 1.62", "Se 1.63 -0.94 -1.58", "Se -1.61 -0.99 -1.57", "Se 0.06 1.89 -1.57", "Mo -1.53 2.83 0.12", "Mo -3.22 -0.09 0.12", "Mo 1.65 -2.84 0.10", "Mo 3.29 -0.01 0.10", "Mo 1.69 2.83 0.10", "Mo -1.60 -2.88 0.10"], "next_states_found": [{"higher_by_eV": {"HSE06": 0.27}, "net_spin_μB": 6, "structure": "One Fe lies 0.09 Å along the normal and 0.13 Å sideways from a site of Mo, with 3 S at 2.34 and 2.44 (×2) Å, 3 Se at 2.51 and 2.61 (×2) Å and 6 Mo at 3.16 (×2), 3.28 (×2) and 3.42 (×2) Å."}]}], "lowest_neutral_shapes_of_the_search": [{"method": "r²SCAN+rVV10, roughly, in the small cell", "above_the_lowest_eV": 0.0, "net_spin_μB": 2, "structure": "One Fe lies 0.12 Å sideways from a site of Mo, with 3 S at 2.29 (×2) and 2.32 Å, 3 Se at 2.41 (×2) and 2.44 Å and 6 Mo at 3.15 (×2), 3.29 (×2) and 3.37 (×2) Å."}, {"method": "r²SCAN+rVV10, roughly, in the small cell", "above_the_lowest_eV": 0.08, "net_spin_μB": 2, "structure": "One Fe lies 0.05 Å along the normal and 0.18 Å sideways from a site of Mo, with 3 S at 2.28, 2.32 and 2.41 Å, 3 Se at 2.40, 2.42 and 2.72 Å and 5 Mo at 3.10, 3.14, 3.20, 3.33 and 3.35 Å."}], "run_times": ["r²SCAN+rVV10 single point in our DFT code (48 atoms): 18 s on 4 vCPUs (AMD EPYC).", "r²SCAN+rVV10 rough relaxations of the search, up to eight in turn, in our DFT code, 23 runs (48 atoms): 28 to 1,167 s each on 4 vCPUs (AMD EPYC 9755).", "relaxations with a learned potential, and not DFT (48 atoms): 5 s on one shared H100.", "r²SCAN+rVV10 single point in our DFT code, 7 runs (108 atoms): 34 to 263 s each on 16 vCPUs (AMD EPYC, AMD EPYC 9755, Intel Xeon 6975P-C).", "r²SCAN+rVV10 relaxation in our DFT code, 16 runs (108 atoms): 124 to 545 s each on 16 vCPUs (AMD EPYC 9755, Intel Xeon 6975P-C).", "HSE06 single point in our DFT code (108 atoms): 18 s on one H200.", "HSE06 relaxation in our DFT code, 17 runs (108 atoms): 13 to 46 s each on one H100.", "HSE06 search for a lower electronic state in our DFT code, 5 runs (108 atoms): 47 to 78 s each on one H100.", "r²SCAN+rVV10 search for a lower electronic state in our DFT code, 7 runs (108 atoms): 588 to 2,330 s each on 16 vCPUs (AMD EPYC 9755).", "screened hybrid single point in our DFT code (108 atoms): 28 s on one H200.", "screened hybrid single point with a search for a lower electronic state in our DFT code, 5 runs (108 atoms): 120 to 147 s each on one H100.", "rev-vdW-DF2 single point in our DFT code (108 atoms): 30 s on 16 vCPUs (AMD EPYC).", "rev-vdW-DF2 relaxation with a search for a lower electronic state in our DFT code, 5 runs (108 atoms): 97 to 451 s each on 16 vCPUs (AMD EPYC 9755, Intel Xeon 6975P-C).", "r²SCAN+rVV10 spin–orbit single point in our DFT code (108 atoms): 14 s on one H200.", "r²SCAN+rVV10 spin–orbit single point with a search for a lower electronic state in our DFT code, 5 runs (108 atoms): 22 to 67 s each on one H100."]}